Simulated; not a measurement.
{"formula": "CuGaI4", "space_group": "I-4", "property": "infrared spectrum", "method": {"name": "r²SCAN+rVV10, from the harmonic vibrations at Γ and the Born charges, with the response to a field in r²SCAN", "program": "dft", "known_error": "In our tests of r²SCAN on 200 measured infrared and Raman lines of 41 crystals, half of the frequencies were within 1.6% and nine in ten within 7%, soft ones worst, but no intensity was compared with a measurement."}, "notes": ["By symmetry, the optical modes are 3A, seen in Raman spectra alone; and 4B + 4E, seen in both Raman and infrared spectra.", "Only a few kinds of bond are examined in naming a mode's motion, so it may also stretch others.", "The lines are at their harmonic, transverse frequencies. Stability away from Γ wasn't calculated. Intensities are areas, averaged over directions and for a mole of the formula as it's written. A relative one has the largest as 100, and is null where symmetry forbids the line. Brackets give the direction of the field that is absorbed. Only the main shares of the kinetic energy are given.", "The values leave out spin–orbit coupling.", "The remaining notes are on the crystal's structure and ground state.", "r²SCAN+rVV10 puts Cu's and Ag's filled d levels too high, so such a compound's gap is typically 1 to 2 eV too narrow, and can close.", "With spin–orbit coupling a gap in r²SCAN+rVV10 is usually too narrow, so it needn't be nearer the real one than the gap without."], "structure": {"cell": {"a": 6.07, "c": 11.472}, "sites": [["Cu", "2a", 0, 0, 0], ["Ga", "2c", 0, 0.5, 0.25], ["I", "8g", 0.2439, 0.2492, 0.3772]], "relaxed_in": "r²SCAN+rVV10", "starting_structure": "a measured one from the Crystallography Open Database"}, "values": {"infrared_active_lines": 8, "strongest_line_cm-1": 213, "its_intensity_km_per_mol": 208, "total_intensity_km_per_mol": 432, "highest_polar_longitudinal_frequency_cm-1": 226, "lines": [{"frequency_cm-1": 45, "symmetry": "E (⊥ c)", "relative_intensity": 2, "raman_active": true, "kinetic_energy": "I 90%"}, {"frequency_cm-1": 65, "symmetry": "A", "relative_intensity": null, "raman_active": true, "kinetic_energy": "I 100%"}, {"frequency_cm-1": 65, "symmetry": "B (∥ c)", "relative_intensity": 5, "raman_active": true, "kinetic_energy": "I 68%, Cu 29%"}, {"frequency_cm-1": 69, "symmetry": "E (⊥ c)", "relative_intensity": 3, "raman_active": true, "kinetic_energy": "I 63%, Ga 18%, Cu 18%"}, {"frequency_cm-1": 86, "symmetry": "B (∥ c)", "relative_intensity": 0, "raman_active": true, "kinetic_energy": "I 74%, Ga 17%"}, {"frequency_cm-1": 106, "symmetry": "A", "relative_intensity": null, "raman_active": true, "kinetic_energy": "I 100%"}, {"frequency_cm-1": 137, "symmetry": "B (∥ c)", "relative_intensity": 9, "raman_active": true, "kinetic_energy": "Cu 52%, I 48%", "motion": "stretches Cu–I"}, {"frequency_cm-1": 142, "symmetry": "A", "relative_intensity": null, "raman_active": true, "kinetic_energy": "I 100%"}, {"frequency_cm-1": 142, "symmetry": "E (⊥ c)", "relative_intensity": 20, "raman_active": true, "kinetic_energy": "Cu 62%, I 37%", "motion": "stretches Cu–I"}, {"frequency_cm-1": 209, "symmetry": "B (∥ c)", "relative_intensity": 69, "raman_active": true, "kinetic_energy": "Ga 70%, I 30%", "motion": "stretches Ga–I"}, {"frequency_cm-1": 213, "symmetry": "E (⊥ c)", "relative_intensity": 100, "raman_active": true, "kinetic_energy": "Ga 69%, I 30%", "motion": "stretches Ga–I"}]}, "ground_state": {"method": "r²SCAN+rVV10", "program": "dft", "energy_above_hull_meV_per_atom": 0, "magnetic_order": "none"}, "notes_on_the_results": {"notes": ["The Born charges, as means over directions and each element's atoms, are 0.91 for Cu, 2.63 for Ga and −0.89 for I. A line's dipole needn't follow from the mean Born charges, since their principal values run from −1.55 to −0.50 for I."]}, "run_times": {"this_property": ["r²SCAN+rVV10 finite-difference Γ-point phonons with their ground state (6 atoms, 75 k-points): 32 s on 16 vCPUs (AMD EPYC).", "r²SCAN DFPT permittivity and Born charges with their ground state (6 atoms, 75 k-points, further k-points of its own for the field's response): 23 s on 16 vCPUs (AMD EPYC).", "Together these used 15 vCPU-minutes."]}}